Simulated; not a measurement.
{"formula": "Ni2RhPt5", "space_group": "Pbam", "property": "plasma frequency and Fermi velocity", "method": {"name": "r²SCAN", "program": "The DFT code and BoltzTraP2 26.3.1", "known_error": "In our tests on 28 metals, its plasma frequencies missed the measured ones by 13% in the median and were mostly too high, most of all in the magnets Fe and FeSn, at 1.7 and 2.6 times the measured."}, "notes": ["BoltzTraP2 interpolated the bands from 7497 irreducible k-points. The sums over the Fermi surface are at 300 K, without spin–orbit coupling. The plasma frequency is Drude's, unscreened. All electrons are taken to have one mean free path λ, which isn't calculated. Correlations that make electrons heavier are left out.", "These are the figures of the magnetic order that is given, and can change much with that order.", "The remaining notes are on the crystal's structure and ground state.", "r²SCAN can give a metal moments that are too large, or that the real one lacks, and can choose the wrong order."], "caution": "The crystal's structure or ground state is in some doubt; see the notes after the results.", "values": {"plasma_frequency_eV": 5.22, "rms_fermi_velocity_1e5_m_per_s": 3.45, "resistivity_times_mean_free_path_1e-16_ohm_m2": 7.4, "lowest_plasma_frequency_eV": 5.05, "highest_plasma_frequency_eV": 5.35, "resistivity_times_mean_free_path_along_best_axis_1e-16_ohm_m2": 7.01, "resistivity_times_mean_free_path_along_worst_axis_1e-16_ohm_m2": 7.85, "spin_polarisation_of_current_percent": 22}, "structure": {"cell": {"a": 5.435, "b": 10.817, "c": 3.839}, "sites": [["Ni", "4g", 0.2495, 0.124, 0], ["Rh", "2b", 0, 0, 0.5], ["Pt", "2d", 0, 0.5, 0.5], ["Pt", "4g", 0.2477, 0.8773, 0], ["Pt", "4h", 0.002, 0.2478, 0.5]], "relaxed_in": "r²SCAN", "starting_structure": "a calculated one from the Alexandria database"}, "ground_state": {"method": "r²SCAN", "program": "dft", "energy_above_hull_meV_per_atom": 24, "magnetic_order": "ferromagnetic", "kind_of_order_is_decided_in_this_method": false}, "notes_on_the_results": {"notes": ["The plasma frequency is 5.35 eV along b, 5.25 along a and 5.05 along c, with a root mean square of 5.22.", "The resistivity times λ is 7.01 × 10⁻¹⁶ Ω m² along b, 7.39 along a and 7.85 along c, with a harmonic mean of 7.40.", "The mean plasma frequency is 4.08 eV for the majority spin and 3.26 eV for the minority spin, which add in squares. In these sums the two spins have 0.42 and 0.81 states per eV and atom, with root-mean-square velocities of 4.62 and 2.65 × 10⁵ m/s. With one relaxation time, the current's spin polarisation is 22%, in favour of the majority spin.", "The remaining notes are on the crystal's structure and ground state.", "The magnetic order is undecided, since the lowest states are too close to rank with confidence."]}, "run_times": {"this_property": ["r²SCAN single point with band energies, 59 runs (16 atoms, 420 k-points, spin-polarised): from 44 s (bands at 160 k-points) to 5.2 min (bands at 249 k-points) on 16 vCPUs, summing to 2.0 h.", "BoltzTraP2, band interpolation and Boltzmann transport, 5 runs (16 atoms): from 8 s (32 bands, 70 irreducible k-points) to 78 s (36 bands, 2,736 irreducible k-points) on 4 vCPUs (AMD EPYC), summing to 2.2 min.", "BoltzTraP2, band interpolation and Boltzmann transport (16 atoms, 36 bands, 7,497 irreducible k-points): 6.7 min on 32 vCPUs (AMD EPYC).", "Together these used 36 vCPU-hours."]}}